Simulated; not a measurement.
{"formula": "Ba2CaPuO6", "space_group": "C2/m", "property": "Bader charges", "method": {"name": "r²SCAN+U (U = 1 eV on Pu), with Bader's analysis of the density", "program": "our DFT code", "known_error": "In our tests on over 100 crystals, our DFT code's and VASP's mean charges of an element differed by 0.01 e in the median, and by about 0.3 e at most, in perchlorates, where our DFT code's match a calculation with all the electrons."}, "notes": ["A Bader charge is not an oxidation state: in a salt it's usually smaller, and in an alloy it also counts how the atoms share the space.", "Our own script averages the atoms' charges, and gives any maximum of the density on a bond between two like atoms of a non-metal or metalloid to those atoms.", "The values leave out spin–orbit coupling.", "The remaining notes are on the crystal's structure and ground state.", "An order of f orbitals can distort a crystal far more here than it really does.", "With spin–orbit coupling a gap in r²SCAN+U is usually too narrow, so it needn't be nearer the real one than the gap without.", "r²SCAN+U can choose the wrong magnetic order, or give one to a crystal that really has none."], "caution": "The crystal's structure or ground state is in some doubt; see the notes after the results.", "values": {"mean_charges_e": {"Ba": 1.59, "Ca": 1.58, "Pu": 2.62, "O": -1.23}, "mean_basin_volumes_Å3": {"Ba": 23.8, "Ca": 11.3, "Pu": 13.4, "O": 14.8}}, "structure": {"cell": {"a": 10.586, "b": 6.067, "c": 6.169, "beta": 125.64}, "sites": [["Ba", "4i", 0.2509, 0, 0.7564], ["Ca", "2a", 0, 0, 0], ["Pu", "2d", 0, 0.5, 0.5], ["O", "4i", 0.2652, 0, 0.3343], ["O", "8j", 0.0391, 0.2629, 0.7736]], "relaxed_in": "r²SCAN+U (U = 1 eV on Pu)", "starting_structure": "a calculated one from the Alexandria database"}, "ground_state": {"method": "r²SCAN+U", "program": "our DFT code", "energy_above_hull_meV_per_atom": 0, "magnetic_order": "antiferromagnetic"}, "notes_on_the_results": {"notes": ["The remaining notes are on the crystal's structure and ground state.", "The crystal's relaxation began in space group I4/m with 10 atoms in the primitive cell, and didn't keep that symmetry.", "The ground state's moments on plutonium are the spins alone, without the orbital moments that spin–orbit coupling brings. The real moments on plutonium, and their order, may be quite different, or they may vanish."]}, "run_times": {"this_property": ["Our DFT code, r²SCAN+U single point with Bader charges (20 atoms, 108 k-points, spin-polarised): 95 s on 16 vCPUs (Intel Xeon)."]}}